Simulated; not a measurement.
{"formula": "Ga4Sb3As", "space_group": "I-42m", "property": "Seebeck coefficient against doping and temperature", "of": {"carriers": "electrons"}, "method": {"name": "Boltzmann equation at a constant relaxation time, on r²SCAN's bands with spin–orbit coupling and without rVV10", "program": "The DFT code and BoltzTraP2 26.3.1", "known_error": "In our tests on 18 doped crystals with gaps under 1 eV in r²SCAN, it missed 76 measured coefficients by 24 μV/K in the median, and nine in ten by under 100."}, "notes": ["BoltzTraP2 interpolated the bands from 191 k-points that symmetry leaves distinct, and misses further points near the edges by about 1 meV.", "The undoped values hang on the gap, and the coefficient above all on the assumption that electrons and holes have the same relaxation time. At 300 K they hold only for a perfect crystal, since a real one's defects can outnumber so few carriers.", "Each mass is that of one parabolic band with as many electrons and the same conductivity or Seebeck coefficient. Those are of the electrons alone, and count the undoped crystal's own among them.", "The values without an axis are for grains of all orientations side by side.", "While one sign of carrier conducts, the coefficient depends on how the relaxation time changes with energy, and not on its length. The second set of values has scattering in proportion to the density of states, which in doped crystals missed measurements by more, nearly always falling short, and sometimes had the wrong sign.", "Doping only moves the Fermi level in the static crystal's bands, which is crude at 10²¹ per cm³. Phonon drag and polarons are left out, and whether the crystal can be so doped or so heated isn't calculated.", "The remaining notes are on the crystal's structure and ground state.", "Without spin–orbit coupling, a narrow gap in r²SCAN+rVV10 of a compound of Sb, Te, Hg or Tl can be too wide as well as too narrow.", "With spin–orbit coupling a gap in r²SCAN+rVV10 is usually too narrow, so it needn't be nearer the real one than the gap without."], "caution": "Some of these results are doubtful; see the notes after them.", "structure": {"cell": {"a": 5.991, "c": 11.97}, "sites": [["Ga", "8i", 0.2371, 0.2371, 0.3794], ["Sb", "2a", 0, 0, 0], ["Sb", "4d", 0, 0.5, 0.25], ["As", "2b", 0, 0, 0.5]], "relaxed_in": "r²SCAN+rVV10", "starting_structure": "a calculated one from the Open Quantum Materials Database"}, "values": {"net_doping_per_cm3": [1e+18, 1e+19, 1e+20, 1e+21], "seebeck_coefficient_microvolt_per_K": {"300 K": [-232, -126, -52, null], "600 K": [-349, -220, -104, null], "900 K": [-201, -274, -152, null]}, "seebeck_coefficient_with_scattering_by_density_of_states_microvolt_per_K": {"300 K": [-51, -1, -13, null], "600 K": [-184, -47, -28, null], "900 K": [-176, -110, -43, null]}, "seebeck_coefficient_by_axis_microvolt_per_K": {"a": {"300 K": [-234, -128, -53, null], "600 K": [-353, -223, -105, null], "900 K": [-210, -278, -154, null]}, "c": {"300 K": [-229, -122, -50, null], "600 K": [-341, -213, -99, null], "900 K": [-181, -264, -146, null]}}, "conductivity_over_relaxation_time_1e18_per_ohm_m_s": {"300 K": [0.34, 2.3, 16, null], "600 K": [0.26, 2.0, 16, null], "900 K": [0.7, 1.9, 15, null]}, "conductivity_over_relaxation_time_by_axis_1e18_per_ohm_m_s": {"a": {"300 K": [0.35, 2.4, 17, null], "600 K": [0.27, 2.1, 17, null], "900 K": [0.72, 2.0, 16, null]}, "c": {"300 K": [0.34, 2.3, 14, null], "600 K": [0.25, 1.9, 14, null], "900 K": [0.66, 1.8, 13, null]}}, "undoped_seebeck_coefficient_microvolt_per_K": {"300 K": -417, "600 K": -207, "900 K": -151}, "undoped_seebeck_coefficient_with_scattering_by_density_of_states_microvolt_per_K": {"300 K": -534, "600 K": -265, "900 K": -182}, "undoped_seebeck_coefficient_by_axis_microvolt_per_K": {"a": {"300 K": -419, "600 K": -214, "900 K": -161}, "c": {"300 K": -411, "600 K": -190, "900 K": -128}}, "undoped_conductivity_over_relaxation_time_1e18_per_ohm_m_s": {"300 K": 0.0013, "600 K": 0.1, "900 K": 0.64}, "undoped_conductivity_over_relaxation_time_by_axis_1e18_per_ohm_m_s": {"a": {"300 K": 0.0013, "600 K": 0.1, "900 K": 0.65}, "c": {"300 K": 0.0012, "600 K": 0.1, "900 K": 0.6}}, "undoped_carriers_of_each_sign_per_cm3": {"300 K": 2300000000000000.0, "600 K": 3.2e+17, "900 K": 2.4e+18}, "fermi_level_above_the_conduction_band_bottom_eV": {"300 K": [0.04, 0.12, 0.3, null], "600 K": [-0.05, 0.08, 0.29, null], "900 K": [-0.09, 0.02, 0.26, null]}, "conductivity_mass_in_electron_masses": {"300 K": [0.082, 0.12, 0.18, null], "600 K": [0.12, 0.14, 0.18, null], "900 K": [0.15, 0.16, 0.19, null]}, "seebeck_mass_in_electron_masses": {"300 K": [0.13, 0.22, 0.38, null], "600 K": [0.22, 0.26, 0.4, null], "900 K": [0.31, 0.33, 0.45, null]}, "highest_power_factor_over_relaxation_time_1e10_W_per_m_K2_s": {"300 K": 5.5, "600 K": 23, "900 K": 50}, "doping_at_that_power_factor_per_cm3": {"300 K": 4e+20, "600 K": 4e+20, "900 K": 4e+20}, "seebeck_coefficient_at_that_power_factor_microvolt_per_K": {"300 K": -34, "600 K": -67, "900 K": -96}, "with_a_coefficient_of_at_least_100_microvolt_per_K": {"highest_power_factor_over_relaxation_time_1e10_W_per_m_K2_s": {"300 K": 3.9, "600 K": 17, "900 K": 49}, "doping_at_that_power_factor_per_cm3": {"300 K": 2e+19, "600 K": 1e+20, "900 K": 4e+20}, "seebeck_coefficient_at_that_power_factor_microvolt_per_K": {"300 K": -101, "600 K": -101, "900 K": -101}}, "gap_of_these_bands_eV": 0.33}, "ground_state": {"method": "r²SCAN+rVV10", "program": "dft", "energy_above_hull_meV_per_atom": 15, "magnetic_order": "none"}, "notes_on_the_results": {"notes": ["The undoped crystal's own electrons and holes change the coefficient by 10 μV/K or more up to 10¹⁸ per cm³ at 600 K and up to 10¹⁹ at 900 K, and the second set's often at heavier doping and lower temperature too. Those values hang on the gap, and on giving electrons and holes the same relaxation time. r²SCAN usually makes a gap too narrow. HSE06 gives these bands a gap of 0.73 eV.", "The bands have a gap of 0.33 eV, against a gap of 0.52 eV without spin–orbit coupling.", "Within 0.3 eV of their bottom, the conduction bands have minima at Γ (one valley) and at the zone-boundary point k = (0.5, 0.5, 0) (2 valleys, 0.07 eV higher). Here k is in the reciprocal axes of the conventional cell. Valleys with a barrier of under 15 meV between them count as one.", "A null Seebeck coefficient at one doping is where the Fermi level would lie over 0.5 eV beyond the gap, which wasn't calculated.", "The highest power factor is sought among the dopings of 10¹⁷ to 10²¹ per cm³ that give the coefficient the carriers' own sign, and leave the Fermi level within 0.5 eV of the gap. At 300, 600 and 900 K it is still rising at one of those limits. At 300, 600 and 900 K its coefficient is under 100 μV/K in size, so the carriers' own conduction of heat would leave a poor thermoelectric."]}, "run_times": {"this_property": ["r²SCAN single point, 2 runs (8 atoms): 8 s (75 k-points) and 8 s (200 k-points) on 4 vCPUs (Intel Xeon 6975P-C).", "r²SCAN single point with band energies, 2 runs (8 atoms, 147 k-points): 7 s (bands at 3 k-points) and 19 s (bands at 70 k-points) on 4 vCPUs.", "r²SCAN+SOC single point with band energies, 4 runs (8 atoms, 5×5×5 k-mesh): from 39 s (bands at 16 k-points) to 79 s (bands at 95 k-points) on 4 vCPUs, summing to 4.3 min.", "BoltzTraP2, band interpolation and Boltzmann transport (8 atoms, 16 bands, 191 irreducible k-points): 11 s on 4 vCPUs (AMD EPYC).", "BoltzTraP2, band interpolation and search for valleys (8 atoms, 16 bands, 191 irreducible k-points): 8 s on 4 vCPUs (AMD EPYC).", "Together these used 21 vCPU-minutes."]}}